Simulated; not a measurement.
{"formula": "Fe2Ti3Sn(PO4)6", "space_group": "P1", "property": "Bader charges", "method": {"name": "r²SCAN+U (U = 2.5 eV on Fe and 1.4 eV on Ti), with Bader's analysis of the density", "program": "our DFT code", "known_error": "In our tests on over 100 crystals, our DFT code's and VASP's mean charges of an element differed by 0.01 e in the median, and by about 0.3 e at most, in perchlorates, where our DFT code's match a calculation with all the electrons."}, "notes": ["Sites are numbered by element in the order of the structure's list, and are given only where an element's atoms differ by 0.05 e or more.", "A Bader charge is not an oxidation state: in a salt it's usually smaller, and in an alloy it also counts how the atoms share the space.", "Our own script averages the atoms' charges, and gives any maximum of the density on a bond between two like atoms of a non-metal or metalloid to those atoms.", "The values leave out spin–orbit coupling.", "The remaining notes are on the crystal's structure and ground state.", "In our tests on oxides, the gap in r²SCAN with a U missed measured ones by 0.5 eV on average, and was about as often too wide as too narrow.", "r²SCAN+U can choose the wrong magnetic order, or give one to a crystal that really has none.", "With a U, an order of the d orbitals can distort a crystal far more than it really does."], "caution": "The crystal's structure or ground state is in some doubt; see the notes after the results.", "values": {"mean_charges_e": {"Fe": 1.56, "Ti": 2.28, "Sn": 2.75, "P": 3.91, "O": -1.51}, "charges_of_unlike_sites_e": {"Ti1": 2.47, "Ti2": 2.2, "Ti3": 2.18, "O1": -1.53, "O2": -1.45, "O3": -1.5, "O4": -1.53, "O5": -1.52, "O6": -1.45, "O7": -1.53, "O8": -1.5, "O9": -1.52, "O10": -1.45, "O11": -1.5, "O12": -1.52, "O13": -1.51, "O14": -1.52, "O15": -1.5, "O16": -1.52, "O17": -1.52, "O18": -1.51, "O19": -1.53, "O20": -1.5, "O21": -1.53, "O22": -1.51, "O23": -1.49, "O24": -1.53}, "mean_basin_volumes_Å3": {"Fe": 11.4, "Ti": 7.6, "Sn": 9.6, "P": 2.8, "O": 15.5}}, "structure": {"cell": {"a": 8.495, "b": 8.571, "c": 8.576, "alpha": 60.71, "beta": 60.97, "gamma": 60.93}, "sites": [["Fe", "1a", 0, 0, 0], ["Fe", "1a", 0.4957, 0.4971, 0.4975], ["Ti", "1a", 0.146, 0.1478, 0.1482], ["Ti", "1a", 0.3591, 0.3586, 0.358], ["Ti", "1a", 0.8587, 0.8588, 0.8596], ["Sn", "1a", 0.6447, 0.6452, 0.6457], ["P", "1a", 0.0486, 0.4544, 0.7582], ["P", "1a", 0.2539, 0.9585, 0.5453], ["P", "1a", 0.4513, 0.7589, 0.0461], ["P", "1a", 0.5465, 0.2538, 0.9601], ["P", "1a", 0.7584, 0.0468, 0.4531], ["P", "1a", 0.9564, 0.5438, 0.2553], ["O", "1a", 0.0032, 0.6106, 0.8228], ["O", "1a", 0.004, 0.3824, 0.1912], ["O", "1a", 0.0687, 0.2596, 0.917], ["O", "1a", 0.0957, 0.9399, 0.7375], ["O", "1a", 0.1057, 0.5036, 0.3291], ["O", "1a", 0.1894, 0.0059, 0.3833], ["O", "1a", 0.241, 0.4424, 0.5954], ["O", "1a", 0.2537, 0.9171, 0.0662], ["O", "1a", 0.3265, 0.1078, 0.5054], ["O", "1a", 0.3849, 0.1876, 0.0075], ["O", "1a", 0.4127, 0.7611, 0.555], ["O", "1a", 0.4409, 0.5952, 0.2355], ["O", "1a", 0.4822, 0.7015, 0.8871], ["O", "1a", 0.506, 0.3257, 0.109], ["O", "1a", 0.5542, 0.413, 0.7636], ["O", "1a", 0.5963, 0.2381, 0.4381], ["O", "1a", 0.6067, 0.8268, 0.002], ["O", "1a", 0.7008, 0.8877, 0.4823], ["O", "1a", 0.7409, 0.0957, 0.9429], ["O", "1a", 0.7577, 0.5524, 0.4144], ["O", "1a", 0.8235, 0.0025, 0.6095], ["O", "1a", 0.8903, 0.4833, 0.6983], ["O", "1a", 0.9174, 0.0679, 0.2578], ["O", "1a", 0.9398, 0.7354, 0.0967]], "relaxed_in": "r²SCAN+U (U = 2.5 eV on Fe and 1.4 eV on Ti)", "starting_structure": "a calculated one from the Materials Project"}, "ground_state": {"method": "r²SCAN+U", "program": "our DFT code", "energy_above_hull_meV_per_atom": 30, "magnetic_order": "ferrimagnetic", "kind_of_order_is_decided_in_this_method": false}, "notes_on_the_results": {"notes": ["The remaining notes are on the crystal's structure and ground state.", "The crystal's structure is within 0.1 Å of space group R3.", "The crystal's relaxation began in space group R3 with 36 atoms in the primitive cell, and didn't keep that symmetry.", "The magnetic order is undecided, since the lowest states are too close to rank with confidence."]}, "run_times": {"this_property": ["Our DFT code, r²SCAN+U single point with Bader charges (36 atoms, 144 k-points, spin-polarised): 6.3 min on 16 vCPUs (AMD EPYC)."]}}